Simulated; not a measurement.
{"material": "amorphous Ga₀.₉B₀.₁O₁.₅ on 4H-SiC", "family": "amorphous insulators on GaN and silicon carbide", "design": {"channel": "4H-SiC", "host": "Ga", "guest": "B", "share": 0.1, "nitrogen": 0}, "what": "one cell of amorphous Ga₀.₉B₀.₁O₁.₅", "formula": "Ga45B5O75", "method": "Quenched from the melt with the learned potential PET-MAD, which also gave the vibrations, and relaxed with its cell in r²SCAN (our DFT code). The gap with vibrations is from one snapshot, so its difference from the gap at rest is noisy. A gap is at Γ. It passes over one filled level for every 20 anions, and up to as many empty ones that are spread over fewer than ten atoms. The optical permittivity is from r²SCAN in VASP.", "check_against_measurements": {"summary": "Barriers for holes were compared with 18 photoemission values from three groups, mostly of simple oxides on GaN. A change of insulator within one group's values was 0.63 eV off, against 1.03 eV for predicting no change, but among the metal oxides alone it was hardly better than predicting no change. Barriers for electrons failed the same check (1.6 eV off, no better than no change), and oxynitrides, the interface's own dipole and the other properties are unchecked.", "properties": {"barrier for holes": {"bar": "missed, with an error in a change of 0.63 eV, where 0.5 was allowed and predicting no change gives 1.03", "least_change_taken_as_resolved": "0.65 eV"}}, "failed": {"barrier for electrons": "an error in a change of 1.63 eV, against a bar of 0.50 and 1.60 for predicting no change"}}, "known_limit": "Against 12 measured cases on GaN and SiC, ten of this method's conduction edges were within about 0.8 eV, as often high as low. MgO's was about 3 eV too low, and that of an oxide of Al and Ti 1.5 eV too high. So a change in the barrier for electrons between insulators was no better than predicting none.", "caveats": ["By our own rule, a cell is partly crystallised if its cations' strongest Bragg peak is over half a perfect crystal's. Glassy ones have 0.15 to 0.4 of it, and some lie between.", "The hybrid's gaps of these glasses can miss those of real films by about 2 eV either way. Silica's is 9.9 eV against a measured 8.9 (Afanas'ev and Stesmans, 2000), and MgO's barriers on GaN are 2.3 eV for holes and 0.1 for electrons, against a measured 1.2 and 2.8 (Supardan and colleagues, 2019)."], "quench_ps": 14.4, "partly_crystallised": false, "density_g_cm3": 4.783, "optical_permittivity_zz": 3.303, "gap_ev": {"r2scan": 2.872, "hse06": 4.02, "dielectric_dependent_pbe0": 5.291, "dielectric_dependent_pbe0_with_vibrations": 5.209}, "cations": {"B": {"anions_around": 3.4, "median_bond_angstrom": 1.446}, "Ga": {"anions_around": 4.511, "median_bond_angstrom": 1.888}}, "largest_force_left_ev_angstrom": 0.044, "structure_from_learned_potential": {"lattice_angstrom": [[11.553, 0.0, 0.0], [0.0, 11.553, 0.0], [0.0, 0.0, 11.553]], "sites_fractional": [["Ga", 0.7204, 0.4681, 0.2779], ["O", 0.0094, 0.5723, 0.563], ["O", 0.2524, 0.9348, 0.7163], ["O", 0.4748, 0.2366, 0.1301], ["O", 0.796, 0.308, 0.7645], ["O", 0.3139, 0.7164, 0.7654], ["O", 0.2208, 0.574, 0.9384], ["Ga", 0.871, 0.2749, 0.6222], ["O", 0.597, 0.2824, 0.6187], ["O", 0.6648, 0.5512, 0.16], ["O", 0.5033, 0.7807, 0.3609], ["O", 0.874, 0.687, 0.1268], ["O", 0.479, 0.5563, 0.5922], ["O", 0.0348, 0.8177, 0.4981], ["Ga", 0.6494, 0.2876, 0.4701], ["O", 0.7511, 0.3242, 0.2078], ["Ga", 0.3156, 0.2104, 0.1416], ["Ga", 0.2339, 0.5612, 0.3081], ["Ga", 0.8667, 0.564, 0.496], ["Ga", 0.6427, 0.6373, 0.8104], ["O", 0.6294, 0.1611, 0.3629], ["Ga", 0.3616, 0.8391, 0.4434], ["Ga", 0.8332, 0.7842, 0.6727], ["Ga", 0.7678, 0.0384, 0.766], ["Ga", 0.459, 0.942, 0.0562], ["Ga", 0.9517, 0.3538, 0.916], ["Ga", 0.4322, 0.262, 0.6423], ["O", 0.7059, 0.7871, 0.2014], ["O", 0.1834, 0.3873, 0.7745], ["Ga", 0.5713, 0.1416, 0.2133], ["Ga", 0.7405, 0.9966, 0.0359], ["Ga", 0.093, 0.9113, 0.7501], ["O", 0.3664, 0.1235, 0.2932], ["O", 0.4815, 0.9616, 0.7792], ["Ga", 0.1759, 0.6607, 0.0607], ["Ga", 0.0719, 0.4759, 0.6859], ["B", 0.531, 0.0515, 0.8439], ["O", 0.0156, 0.2159, 0.8443], ["O", 0.8012, 0.229, 0.4823], ["O", 0.2611, 0.9743, 0.4756], ["Ga", 0.2217, 0.4175, 0.926], ["O", 0.9349, 0.9066, 0.6938], ["Ga", 0.6302, 0.3223, 0.7784], ["O", 0.7248, 0.9323, 0.3953], ["Ga", 0.1735, 0.9458, 0.0211], ["O", 0.0697, 0.5576, 0.1498], ["B", 0.8299, 0.7961, 0.1779], ["O", 0.4715, 0.7738, 0.1091], ["O", 0.6926, 0.1319, 0.1026], ["O", 0.628, 0.1036, 0.8024], ["Ga", 0.4705, 0.4862, 0.4539], ["Ga", 0.7812, 0.5706, 0.0547], ["O", 0.1004, 0.9894, 0.3098], ["Ga", 0.1247, 0.2442, 0.728], ["B", 0.1956, 0.6851, 0.7524], ["O", 0.2867, 0.6283, 0.1731], ["O", 0.8539, 0.5531, 0.3373], ["O", 0.3938, 0.5723, 0.345], ["O", 0.4753, 0.0856, 0.9432], ["Ga", 0.8702, 0.8443, 0.4339], ["O", 0.0955, 0.9937, 0.8844], ["O", 0.3301, 0.8926, 0.9677], ["Ga", 0.2958, 0.0475, 0.6176], ["Ga", 0.6101, 0.8777, 0.2997], ["O", 0.2635, 0.189, 0.6799], ["O", 0.0677, 0.0347, 0.6136], ["O", 0.911, 0.8081, 0.2817], ["O", 0.3153, 0.2986, 0.9927], ["Ga", 0.9742, 0.9765, 0.2057], ["B", 0.9424, 0.0147, 0.615], ["O", 0.8733, 0.1044, 0.6673], ["O", 0.6165, 0.9035, 0.9933], ["O", 0.9585, 0.4761, 0.8035], ["O", 0.891, 0.2263, 0.0352], ["O", 0.2775, 0.7161, 0.5109], ["Ga", 0.3532, 0.1979, 0.4301], ["O", 0.1236, 0.8076, 0.0795], ["O", 0.1979, 0.2285, 0.4113], ["Ga", 0.5662, 0.8644, 0.6789], ["O", 0.905, 0.9954, 0.4933], ["Ga", 0.3518, 0.8634, 0.8176], ["O", 0.6194, 0.4297, 0.3984], ["O", 0.7169, 0.9017, 0.6876], ["Ga", 0.2603, 0.9994, 0.2699], ["O", 0.413, 0.3362, 0.4898], ["O", 0.4256, 0.1189, 0.554], ["O", 0.815, 0.7239, 0.5227], ["Ga", 0.7812, 0.0867, 0.4031], ["O", 0.689, 0.665, 0.9613], ["Ga", 0.6193, 0.7551, 0.0671], ["O", 0.8284, 0.4329, 0.9964], ["O", 0.836, 0.0246, 0.9088], ["Ga", 0.4677, 0.2541, 0.958], ["O", 0.9918, 0.3345, 0.2615], ["O", 0.4487, 0.8355, 0.5811], ["Ga", 0.9748, 0.6378, 0.2545], ["O", 0.278, 0.0468, 0.1134], ["O", 0.3089, 0.8493, 0.2901], ["O", 0.1078, 0.7559, 0.7833], ["O", 0.6181, 0.3104, 0.9457], ["O", 0.0873, 0.3679, 0.0036], ["O", 0.8512, 0.9044, 0.1155], ["O", 0.2179, 0.3157, 0.2185], ["O", 0.533, 0.7335, 0.7625], ["Ga", 0.8114, 0.4838, 0.7399], ["Ga", 0.0832, 0.3983, 0.1561], ["O", 0.0251, 0.3204, 0.6244], ["Ga", 0.1188, 0.6798, 0.5119], ["Ga", 0.8906, 0.2361, 0.2039], ["O", 0.5336, 0.9836, 0.2006], ["B", 0.1936, 0.3227, 0.3426], ["O", 0.4661, 0.2941, 0.794], ["O", 0.0472, 0.0494, 0.0863], ["O", 0.1052, 0.651, 0.3521], ["Ga", 0.3937, 0.6785, 0.627], ["O", 0.8097, 0.4461, 0.5826], ["O", 0.7942, 0.6563, 0.7502], ["Ga", 0.7356, 0.2922, 0.0459], ["Ga", 0.9799, 0.0973, 0.9475], ["Ga", 0.0984, 0.9606, 0.4676], ["O", 0.8772, 0.0931, 0.2722], ["O", 0.6563, 0.4847, 0.7849], ["Ga", 0.4046, 0.7146, 0.2421], ["O", 0.1842, 0.5955, 0.676], ["O", 0.1835, 0.4323, 0.3812]]}, "structure_after_r2scan": {"lattice_angstrom": [[11.542, 0.115, -0.088], [0.115, 11.261, 0.119], [-0.088, 0.119, 11.734]], "sites_fractional": [["Ga", 0.7162, 0.4745, 0.2749], ["O", 0.0099, 0.5652, 0.5531], ["O", 0.2604, 0.9211, 0.7235], ["O", 0.4756, 0.2417, 0.1298], ["O", 0.7899, 0.3105, 0.7643], ["O", 0.3165, 0.6982, 0.7674], ["O", 0.2173, 0.5722, 0.9349], ["Ga", 0.8655, 0.2792, 0.6227], ["O", 0.5945, 0.2849, 0.6173], ["O", 0.6654, 0.5654, 0.1537], ["O", 0.5052, 0.7851, 0.3649], ["O", 0.8774, 0.6876, 0.1313], ["O", 0.4755, 0.5479, 0.5941], ["O", 0.0392, 0.8209, 0.4966], ["Ga", 0.6438, 0.2884, 0.4699], ["O", 0.7467, 0.3322, 0.1985], ["Ga", 0.3198, 0.2081, 0.1423], ["Ga", 0.2319, 0.5602, 0.3011], ["Ga", 0.8638, 0.5646, 0.4934], ["Ga", 0.6383, 0.6475, 0.8214], ["O", 0.631, 0.1653, 0.3595], ["Ga", 0.3639, 0.8381, 0.4456], ["Ga", 0.8292, 0.7889, 0.6691], ["Ga", 0.7679, 0.0435, 0.7667], ["Ga", 0.4636, 0.9401, 0.0574], ["Ga", 0.9491, 0.353, 0.9103], ["Ga", 0.4305, 0.2602, 0.6398], ["O", 0.7114, 0.7905, 0.2106], ["O", 0.1777, 0.3797, 0.7744], ["Ga", 0.5783, 0.1458, 0.2104], ["Ga", 0.7388, 0.994, 0.0326], ["Ga", 0.0994, 0.907, 0.7524], ["O", 0.3634, 0.119, 0.2935], ["O", 0.476, 0.9794, 0.7719], ["Ga", 0.178, 0.6573, 0.0582], ["Ga", 0.0666, 0.4718, 0.6829], ["B", 0.5299, 0.0598, 0.8429], ["O", 0.0128, 0.2127, 0.8425], ["O", 0.7983, 0.2351, 0.4825], ["O", 0.2639, 0.9743, 0.4834], ["Ga", 0.2161, 0.4126, 0.9217], ["O", 0.9373, 0.9046, 0.6928], ["Ga", 0.6235, 0.3269, 0.777], ["O", 0.7303, 0.9358, 0.3979], ["Ga", 0.1823, 0.944, 0.0158], ["O", 0.0752, 0.5561, 0.1521], ["B", 0.833, 0.8002, 0.183], ["O", 0.4744, 0.7714, 0.1189], ["O", 0.6939, 0.1341, 0.0986], ["O", 0.6299, 0.1112, 0.808], ["Ga", 0.4682, 0.4849, 0.4545], ["Ga", 0.7902, 0.5743, 0.0528], ["O", 0.1026, 0.9927, 0.3113], ["Ga", 0.1226, 0.2328, 0.726], ["B", 0.1961, 0.675, 0.7576], ["O", 0.2912, 0.6235, 0.169], ["O", 0.8505, 0.5537, 0.3369], ["O", 0.3899, 0.5761, 0.3484], ["O", 0.4776, 0.0884, 0.9435], ["Ga", 0.8781, 0.8482, 0.4336], ["O", 0.0992, 0.9925, 0.883], ["O", 0.3388, 0.8869, 0.9645], ["Ga", 0.3069, 0.0364, 0.6275], ["Ga", 0.6136, 0.8816, 0.3049], ["O", 0.2652, 0.184, 0.6769], ["O", 0.0701, 0.0365, 0.6207], ["O", 0.9164, 0.8107, 0.2835], ["O", 0.3127, 0.2959, 0.9926], ["Ga", 0.9787, 0.9777, 0.2051], ["B", 0.9445, 0.0162, 0.6177], ["O", 0.8718, 0.1069, 0.6673], ["O", 0.6165, 0.8975, 0.0017], ["O", 0.9533, 0.4785, 0.7975], ["O", 0.8889, 0.2254, 0.0318], ["O", 0.2757, 0.7142, 0.5104], ["Ga", 0.3511, 0.186, 0.4324], ["O", 0.1284, 0.8077, 0.0785], ["O", 0.1952, 0.2198, 0.4107], ["Ga", 0.5614, 0.876, 0.6799], ["O", 0.9122, 0.003, 0.4946], ["Ga", 0.3706, 0.8434, 0.8216], ["O", 0.6165, 0.435, 0.3939], ["O", 0.7129, 0.9101, 0.6835], ["Ga", 0.2579, 0.9968, 0.2645], ["O", 0.4112, 0.3309, 0.4849], ["O", 0.4309, 0.1115, 0.5571], ["O", 0.8183, 0.7272, 0.5226], ["Ga", 0.7862, 0.0924, 0.4026], ["O", 0.6956, 0.6738, 0.964], ["Ga", 0.6223, 0.7393, 0.0853], ["O", 0.826, 0.4361, 0.9884], ["O", 0.8357, 0.0205, 0.9079], ["Ga", 0.4653, 0.2581, 0.9571], ["O", 0.9862, 0.3388, 0.2542], ["O", 0.4497, 0.8265, 0.5849], ["Ga", 0.9773, 0.6336, 0.2561], ["O", 0.2856, 0.0413, 0.1104], ["O", 0.3035, 0.8433, 0.2953], ["O", 0.1115, 0.7492, 0.793], ["O", 0.6117, 0.3207, 0.9434], ["O", 0.0829, 0.3675, 0.0], ["O", 0.8534, 0.9079, 0.1173], ["O", 0.214, 0.3071, 0.2171], ["O", 0.527, 0.7576, 0.788], ["Ga", 0.8024, 0.49, 0.7389], ["Ga", 0.0832, 0.3925, 0.1504], ["O", 0.0213, 0.3161, 0.6245], ["Ga", 0.1191, 0.6763, 0.5093], ["Ga", 0.8865, 0.2384, 0.1975], ["O", 0.5362, 0.987, 0.2016], ["B", 0.1921, 0.3159, 0.3401], ["O", 0.461, 0.2953, 0.7901], ["O", 0.0522, 0.0482, 0.085], ["O", 0.1061, 0.6517, 0.3508], ["Ga", 0.3826, 0.669, 0.6254], ["O", 0.8037, 0.4511, 0.5845], ["O", 0.7838, 0.6638, 0.7505], ["Ga", 0.7329, 0.295, 0.039], ["Ga", 0.9796, 0.0921, 0.9471], ["Ga", 0.1012, 0.9697, 0.4701], ["O", 0.8786, 0.0948, 0.272], ["O", 0.6466, 0.4936, 0.7824], ["Ga", 0.4028, 0.7151, 0.2464], ["O", 0.1788, 0.5925, 0.6741], ["O", 0.1859, 0.4281, 0.3754]]}, "run_times": ["r²SCAN and HSE06 on the channel's crystal in our DFT code (8 atoms): 8 s on 16 vCPUs (Intel Xeon).", "melt, quench and vibrations of the glass with PET-MAD, 6 runs (125 atoms): 2,130 to 3,550 s each on 4 vCPUs (AMD EPYC).", "r²SCAN relaxation of the glass in our DFT code, 6 runs (125 atoms): 171 to 814 s each on 16 vCPUs (AMD EPYC, Intel Xeon).", "levels of the glass in our DFT code, once with HSE06 and twice with dielectric-dependent PBE0, 6 runs (125 atoms): 427 to 790 s each on 16 vCPUs (AMD EPYC, Intel Xeon).", "melt and quench of the insulator on the channel with PET-MAD, 10 runs (300 atoms): 989 to 1,889 s each on 16 vCPUs (AMD EPYC).", "r²SCAN relaxation of the stack in our DFT code, 10 runs (396 atoms): 195 to 596 s each on 16 vCPUs (AMD EPYC, Intel Xeon)."]}